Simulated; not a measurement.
{"formula": "YOF", "space_group": "R-3m", "property": "point defect", "of": {"defect": "O vacancy"}, "method": {"name": "HSE06 supercell at one k-point, with the atoms relaxed from where r²SCAN left them after a search in PBEsol, and corrected for its size, with r²SCAN's changes of energy in a larger supercell of 132 atoms", "program": "VASP 6.6.1, with our DFT code for the band gap and the permittivities, and pydefect 0.10.1 for the correction", "known_error": "Seven anion vacancies' levels were 0.5 eV from measured ones on average; those tests had no larger supercell and no relaxation in the hybrid."}, "notes": ["Charges from +2 to −4 were calculated, in a supercell of 66 atoms whose images lie 10.0 Å apart. There, at one mean-value k-point, away from Γ, VASP relaxed 15 defect structures with PBEsol, and then, with r²SCAN, the best at each charge that the defect held. A relaxation stops, often at its first step in the second functional, once it is predicted to gain under 4 meV more in the first or 8 meV in the second, and that gain is counted. One that runs out of steps may have up to 50 meV left. The size correction (after Kumagai and Oba) uses a static permittivity of 11.7 to 12.5 by axis.", "The remaining notes are on the crystal's structure and ground state.", "The gap in r²SCAN is typically 20 to 30% too narrow, by our tests."], "caution": "Some of these results are doubtful; see the notes after them.", "structure": {"cell": {"a": 3.797, "c": 18.905}, "sites": [["Y", "6c", 0, 0, 0.2415], ["O", "6c", 0, 0, 0.1213], ["F", "6c", 0, 0, 0.3696]], "relaxed_in": "r²SCAN", "starting_structure": "a measured one from the Crystallography Open Database"}, "values": {"host_band_gap_eV": 6.64, "stable_charges": [2, 1, 0, -1, -2], "further_charges_may_be_stable": true, "transition_levels": [{"charges": "+2/+1", "above_valence_band_eV": 4.58, "below_conduction_band_eV": 2.06}, {"charges": "+1/0", "above_valence_band_eV": 4.82, "below_conduction_band_eV": 1.82}, {"charges": "0/-1", "above_valence_band_eV": 6.06, "below_conduction_band_eV": 0.59}, {"charges": "-1/-2", "above_valence_band_eV": 6.25, "below_conduction_band_eV": 0.4}], "capture_of_a_carrier": {"charge_before": 1, "captures": "hole", "zero_phonon_line_eV": 4.58, "relaxation_energy_eV": 1.83, "mean_phonon_energy_meV": 41, "huang_rhys_factor": 44.7, "classical_barrier_to_nonradiative_capture_eV": 1.04, "emission_peak_if_radiative_eV": 2.75, "emission_width_at_300_K_eV": 0.79}}, "ground_state": {"method": "r²SCAN", "program": "our DFT code", "energy_above_hull_meV_per_atom": 0, "magnetic_order": "none"}, "notes_on_the_results": {"notes": ["VASP then relaxed the perfect cell and seven of the defect's structures in HSE06, on the same lattice. The perfect cell's atoms moved by up to 0.01 Å, which gained 0.02 eV, and the defect's structures were given the same moves beforehand. The valence-band top is the perfect cell's highest level, moved by r²SCAN's step from its k-point to the true top, and the gap of 6.6 eV is HSE06's by our DFT code.", "The study in r²SCAN has these doubts. A charge more negative than −2 would be unusual for this defect, and isn't counted. Its last electrons may be trapped on the host's atoms beside it. With the Fermi level at the valence-band top, F on O's site and a distant vacancy of F together cost 0.7 eV less, so there this vacancy may turn into such a pair. Whether a charge more negative than −2 is stable isn't known, since that turns on an energy that this method can't give. The hybrid started only from its structures, so a level beside a charge of −3 isn't settled here either.", "With r²SCAN, VASP also relaxed the states that are stable or nearly so in a larger supercell, of 132 atoms whose images lie 12.8 Å apart, and corrected them likewise. That changed their energies by −0.18 eV at +2, −0.03 eV at +1, 0.00 eV at 0, +0.04 eV at −1, +0.09 eV at −2, +0.10 eV at −3 and +0.20 eV at −4. HSE06 wasn't run in that cell, and its energies at those charges are given the same changes. A still larger cell might move a level by up to as much again, either way.", "As the Fermi level rises through the gap, the defect's charge seems to go from +2 to +1, then 0, then −1, then −2, then −3. (+2/+1) lies 4.58 eV above the valence-band top and 2.06 eV below the conduction-band bottom. (+1/0) lies 4.82 eV above the valence-band top and 1.82 eV below the conduction-band bottom. (0/−1) lies 6.06 eV above the valence-band top and 0.59 eV below the conduction-band bottom. (−1/−2) lies 6.25 eV above the valence-band top and 0.40 eV below the conduction-band bottom. (−2/−3) isn't settled, and came out 6.47 eV above the valence-band top and 0.17 eV below the conduction-band bottom.", "Counting from the valence-band top, the study from r²SCAN's energies, in the same gap, has (+2/+1) at 4.39 eV; (+1/0) at 4.79 eV; (0/−1) at 5.96 eV; (−1/−2) at 6.23 eV; (−2/−3) at 6.40 eV. Not all of that study's levels are settled.", "At a charge of +2, its 4 nearest Y (at first 2.26 Å away) move about 0.25 Å outwards, and its 3 nearest F (at first 2.72 Å away) move about 0.5 Å inwards. At a charge of +1, with one unpaired electron and 79% of the atoms' spin on four Y, its 4 nearest Y (at first 2.26 Å away) move about 0.1 Å outwards, and its 3 nearest F (at first 2.72 Å away) move about 0.2 Å inwards. At a charge of 0, its 4 nearest Y (at first 2.26 Å away) move by under 0.05 Å on average, and its 3 nearest F (at first 2.72 Å away) move about 0.05 Å inwards. At a charge of −1, with one unpaired electron and 52% of the atoms' spin on three Y, its 4 nearest Y (at first 2.26 Å away) move about 0.05 Å inwards, and its 3 nearest F (at first 2.72 Å away) move by under 0.05 Å on average. At a charge of −2, its 4 nearest Y (at first 2.26 Å away) move about 0.05 Å inwards, and its 3 nearest F (at first 2.72 Å away) move about 0.05 Å inwards.", "The defect's own relaxation in HSE06 gained 0.02 eV at +2, 0.02 eV at +1, 0.01 eV at 0, 0.00 eV at −1, 0.01 eV at −2, 0.02 eV at −3 and 0.02 eV at −4.", "At a charge of +1 the defect can capture a hole from the valence-band top, which frees 4.58 eV. The atoms then move, by 3.7 amu^½ Å in mass-weighted distance, and give 1.83 eV to phonons, so the emission peaks at 2.75 eV. Of that relaxation, 0.54 eV is the correction for the cell's size, mostly for the ions' polarisation beyond it. The motion and its forces are only those within the cell. By the forces that set off that motion, the phonons' mean energy is 41 meV, and so the Huang–Rhys factor is 45. That makes the band 0.64 eV wide at half its height in the cold, and 0.79 eV at 300 K. The two states' parabolas cross 1.0 eV up, which is the classical barrier to capture without light. Any error in HSE06's gap passes into these energies. Stiff modes rule the phonons' mean energy, so the Huang–Rhys factor is a lower bound. In our one test, HSE06 put the emission of C in GaN 0.6 eV too low.", "That near the conduction-band bottom, and at so high a charge, (−2/−3) may not lie in the gap at all, given the error of the correction for the cell's size.", "The charge −1 is stable by only 0.10 eV, which is within this method's error, so it may not be stable at all. In the study in r²SCAN, the last electron at a charge of −1 and −2 is bound hardly more deeply, if at all, than one that traps itself in the perfect crystal, which gains perhaps 0.66 eV with its self-interaction avoided. So it may belong or pass to the host, and those charges may not be stable. HSE06 often makes so wide a gap too narrow, by a few tenths of an eV or, in the widest, by over 2 eV, so levels may lie further from one edge or both than is given, and one just inside the true gap may be missed."]}, "run_times": {"this_property": ["Our DFT code, r²SCAN single point (6 atoms, 108 k-points): 3 s on 4 vCPUs (AMD EPYC).", "Our DFT code, HSE06 single point with band energies (6 atoms, 64 k-points, bands at 4 k-points): 24 s on 16 vCPUs (Intel Xeon).", "Our DFT code, r²SCAN single point with band energies (6 atoms, 256 k-points, bands at 4 k-points): 3 s on 4 vCPUs (AMD EPYC).", "Our DFT code, r²SCAN DFPT Γ-point phonons, permittivity and Born charges with their ground state (6 atoms, 108 k-points, 108-point k-mesh for the density and further k-points of its own for the field's response): 9 s on 4 vCPUs (AMD EPYC).", "pydefect, finite-size charge corrections, 33 runs: 2 to 3 s each on 4 vCPUs, summing to 76 s.", "Its runs, timed or not, include those on the perfect crystal, and the semilocal search for the defect's structures."]}}